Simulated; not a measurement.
{"formula": "SrCaAgTe3", "space_group": "Cmcm", "property": "plasma frequency and Fermi velocity", "method": {"name": "r²SCAN+rVV10", "program": "The DFT code and BoltzTraP2 26.3.1", "known_error": "In our tests on 28 metals, its plasma frequencies missed the measured ones by 13% in the median and were mostly too high, most of all in the magnets Fe and FeSn, at 1.7 and 2.6 times the measured."}, "notes": ["BoltzTraP2 interpolated the bands from 283 irreducible k-points. The sums over the Fermi surface are at 300 K, without spin–orbit coupling. The plasma frequency is Drude's, unscreened. All electrons are taken to have one mean free path λ, which isn't calculated. Correlations that make electrons heavier are left out."], "structure": {"cell": {"a": 4.405, "b": 14.72, "c": 11.45}, "sites": [["Ag", "4c", 0, 0.4709, 0.25], ["Sr", "4c", 0, 0.7574, 0.25], ["Ca", "4a", 0, 0, 0], ["Te", "4c", 0, 0.0859, 0.25], ["Te", "8f", 0, 0.3518, 0.0615]], "relaxed_in": "r²SCAN+rVV10", "starting_structure": "a calculated one from the Alexandria database"}, "values": {"plasma_frequency_eV": 2.08, "rms_fermi_velocity_1e5_m_per_s": 3.13, "resistivity_times_mean_free_path_1e-16_ohm_m2": 36.8, "lowest_plasma_frequency_eV": 1.71, "highest_plasma_frequency_eV": 2.42, "resistivity_times_mean_free_path_along_best_axis_1e-16_ohm_m2": 27.3, "resistivity_times_mean_free_path_along_worst_axis_1e-16_ohm_m2": 53.9}, "ground_state": {"method": "r²SCAN+rVV10", "program": "dft", "energy_above_hull_meV_per_atom": 106, "magnetic_order": "none"}, "notes_on_the_results": {"notes": ["The plasma frequency is 2.42 eV along a, 2.05 along b and 1.71 along c, with a root mean square of 2.08. On their own k-mesh, these sums have 0.52 states per eV and atom at the Fermi level.", "The resistivity times λ is 27.3 × 10⁻¹⁶ Ω m² along a, 37.9 along b and 53.9 along c, with a harmonic mean of 36.8."]}, "run_times": {"this_property": ["r²SCAN+rVV10 single point with band energies, 5 runs (12 atoms, 144 k-points): from 13 s (bands at 120 k-points) to 20 s (bands at 320 k-points) on 16 vCPUs, summing to 90 s.", "BoltzTraP2, band interpolation and Boltzmann transport, 3 runs (12 atoms): from 2 s (7 bands, 120 irreducible k-points) to 3 s (8 bands, 283 irreducible k-points) on 4 vCPUs (Intel Xeon), summing to 8 s.", "Together these used 25 vCPU-minutes."]}}